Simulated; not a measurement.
{"formula": "Cs(NH3)NH2", "space_group": "Pnma", "property": "infrared spectrum", "method": {"name": "r²SCAN, from the harmonic vibrations at Γ and the Born charges", "program": "dft", "known_error": "In our tests of r²SCAN on 200 measured infrared and Raman lines of 41 crystals, half of the frequencies were within 1.6% and nine in ten within 7%, soft ones worst, but no intensity was compared with a measurement."}, "notes": ["By symmetry, the optical modes are 15Ag + 9B1g + 15B2g + 9B3g, seen in Raman spectra alone; 14B1u + 8B2u + 14B3u, seen in infrared spectra alone; and 9Au, seen in neither.", "Only a few kinds of bond are examined in naming a mode's motion, so it may also stretch others.", "The lines are at their harmonic, transverse frequencies. Stability away from Γ wasn't calculated. Intensities are areas, averaged over directions and for a mole of the formula as it's written. A relative one has the largest as 100, and is null where symmetry forbids the line. Brackets give the direction of the field that is absorbed. Only the main shares of the kinetic energy are given.", "Harmonic stretches of bonds to H lie several per cent above the real ones.", "The remaining notes are on the crystal's structure and ground state.", "The gap in r²SCAN is typically 20 to 30% too narrow, by our tests."], "caution": "The crystal's structure or ground state is in some doubt; see the notes after the results.", "structure": {"cell": {"a": 7.167, "b": 5.336, "c": 9.915}, "sites": [["Cs", "4c", 0.2205, 0.25, 0.071], ["N", "4c", 0.1426, 0.25, 0.376], ["N", "4c", 0.4945, 0.25, 0.7398], ["H", "4c", 0.1252, 0.25, 0.4784], ["H", "4c", 0.1362, 0.25, 0.756], ["H", "4c", 0.2849, 0.25, 0.3667], ["H", "8d", 0.0488, 0.5933, 0.2928]], "relaxed_in": "r²SCAN", "starting_structure": "a calculated one from the Materials Project"}, "values": {"infrared_active_lines": 36, "strongest_line_cm-1": 3157, "its_intensity_km_per_mol": 1368, "total_intensity_km_per_mol": 3128, "highest_polar_longitudinal_frequency_cm-1": 3510, "lines": [{"frequency_cm-1": 35, "symmetry": "Au", "relative_intensity": null, "raman_active": false, "kinetic_energy": "Cs 95%"}, {"frequency_cm-1": 35, "symmetry": "B3g", "relative_intensity": null, "raman_active": true, "kinetic_energy": "Cs 93%"}, {"frequency_cm-1": 36, "symmetry": "B1g", "relative_intensity": null, "raman_active": true, "kinetic_energy": "Cs 98%"}, {"frequency_cm-1": 41, "symmetry": "B1u (∥ c)", "relative_intensity": 0, "raman_active": false, "kinetic_energy": "Cs 95%"}, {"frequency_cm-1": 48, "symmetry": "B2g", "relative_intensity": null, "raman_active": true, "kinetic_energy": "Cs 94%"}, {"frequency_cm-1": 49, "symmetry": "Ag", "relative_intensity": null, "raman_active": true, "kinetic_energy": "Cs 88%"}, {"frequency_cm-1": 50, "symmetry": "Ag", "relative_intensity": null, "raman_active": true, "kinetic_energy": "Cs 94%"}, {"frequency_cm-1": 68, "symmetry": "B2g", "relative_intensity": null, "raman_active": true, "kinetic_energy": "Cs 97%"}, {"frequency_cm-1": 68, "symmetry": "B3u (∥ a)", "relative_intensity": 0, "raman_active": false, "kinetic_energy": "Cs 89%"}, {"frequency_cm-1": 100, "symmetry": "B1g", "relative_intensity": null, "raman_active": true, "kinetic_energy": "N 87%", "motion": "shifts NH₃ groups"}, {"frequency_cm-1": 100, "symmetry": "B2u (∥ b)", "relative_intensity": 4, "raman_active": false, "kinetic_energy": "N 70%, Cs 20%"}, {"frequency_cm-1": 100, "symmetry": "Au", "relative_intensity": null, "raman_active": false, "kinetic_energy": "N 82%", "motion": "shifts NH₃ groups"}, {"frequency_cm-1": 100, "symmetry": "B3g", "relative_intensity": null, "raman_active": true, "kinetic_energy": "N 80%", "motion": "shifts NH₃ groups"}, {"frequency_cm-1": 102, "symmetry": "B3u (∥ a)", "relative_intensity": 2, "raman_active": false, "kinetic_energy": "N 72%, Cs 16%", "motion": "shifts NH₃ groups"}, {"frequency_cm-1": 104, "symmetry": "Ag", "relative_intensity": null, "raman_active": true, "kinetic_energy": "N 76%", "motion": "shifts NH₃ groups"}, {"frequency_cm-1": 117, "symmetry": "B1u (∥ c)", "relative_intensity": 3, "raman_active": false, "kinetic_energy": "N 82%", "motion": "shifts NH₃ groups"}, {"frequency_cm-1": 127, "symmetry": "B2g", "relative_intensity": null, "raman_active": true, "kinetic_energy": "N 85%", "motion": "shifts NH₃ groups"}, {"frequency_cm-1": 136, "symmetry": "B3u (∥ a)", "relative_intensity": 0, "raman_active": false, "kinetic_energy": "N 77%"}, {"frequency_cm-1": 141, "symmetry": "Ag", "relative_intensity": null, "raman_active": true, "kinetic_energy": "N 84%", "motion": "shifts NH₃ groups"}, {"frequency_cm-1": 145, "symmetry": "B1u (∥ c)", "relative_intensity": 3, "raman_active": false, "kinetic_energy": "N 72%, Cs 15%", "motion": "shifts NH₃ groups"}, {"frequency_cm-1": 148, "symmetry": "B2g", "relative_intensity": null, "raman_active": true, "kinetic_energy": "N 82%, H 15%", "motion": "shifts NH₃ groups"}, {"frequency_cm-1": 173, "symmetry": "B3u (∥ a)", "relative_intensity": 2, "raman_active": false, "kinetic_energy": "N 86%", "motion": "shifts NH₂ groups"}, {"frequency_cm-1": 174, "symmetry": "B1u (∥ c)", "relative_intensity": 1, "raman_active": false, "kinetic_energy": "N 82%, H 16%", "motion": "shifts NH₂ groups"}, {"frequency_cm-1": 174, "symmetry": "B1g", "relative_intensity": null, "raman_active": true, "kinetic_energy": "N 90%", "motion": "shifts NH₂ groups"}, {"frequency_cm-1": 174, "symmetry": "B2u (∥ b)", "relative_intensity": 10, "raman_active": false, "kinetic_energy": "N 90%"}, {"frequency_cm-1": 175, "symmetry": "Au", "relative_intensity": null, "raman_active": false, "kinetic_energy": "N 91%", "motion": "shifts NH₂ groups"}, {"frequency_cm-1": 176, "symmetry": "Ag", "relative_intensity": null, "raman_active": true, "kinetic_energy": "N 86%", "motion": "shifts NH₂ groups"}, {"frequency_cm-1": 181, "symmetry": "B3g", "relative_intensity": null, "raman_active": true, "kinetic_energy": "N 91%", "motion": "shifts NH₂ groups"}, {"frequency_cm-1": 184, "symmetry": "B2g", "relative_intensity": null, "raman_active": true, "kinetic_energy": "N 84%", "motion": "shifts NH₂ groups"}, {"frequency_cm-1": 211, "symmetry": "Ag", "relative_intensity": null, "raman_active": true, "kinetic_energy": "N 85%", "motion": "shifts NH₂ groups"}, {"frequency_cm-1": 220, "symmetry": "B1u (∥ c)", "relative_intensity": 2, "raman_active": false, "kinetic_energy": "N 88%", "motion": "shifts NH₂ groups"}, {"frequency_cm-1": 227, "symmetry": "B3u (∥ a)", "relative_intensity": 2, "raman_active": false, "kinetic_energy": "N 85%", "motion": "shifts NH₂ groups"}, {"frequency_cm-1": 233, "symmetry": "B2g", "relative_intensity": null, "raman_active": true, "kinetic_energy": "N 85%", "motion": "shifts NH₂ groups"}, {"frequency_cm-1": 259, "symmetry": "B2u (∥ b)", "relative_intensity": 9, "raman_active": false, "kinetic_energy": "H 97%", "motion": "turns NH₂ groups"}, {"frequency_cm-1": 266, "symmetry": "B1g", "relative_intensity": null, "raman_active": true, "kinetic_energy": "H 97%", "motion": "turns NH₂ groups"}, {"frequency_cm-1": 304, "symmetry": "Au", "relative_intensity": null, "raman_active": false, "kinetic_energy": "H 96%", "motion": "turns NH₂ groups"}, {"frequency_cm-1": 314, "symmetry": "B3g", "relative_intensity": null, "raman_active": true, "kinetic_energy": "H 96%", "motion": "turns NH₂ groups"}, {"frequency_cm-1": 414, "symmetry": "Ag", "relative_intensity": null, "raman_active": true, "kinetic_energy": "H 97%", "motion": "turns NH₂ groups"}, {"frequency_cm-1": 419, "symmetry": "B3u (∥ a)", "relative_intensity": 2, "raman_active": false, "kinetic_energy": "H 97%", "motion": "turns NH₂ groups"}, {"frequency_cm-1": 426, "symmetry": "B1u (∥ c)", "relative_intensity": 5, "raman_active": false, "kinetic_energy": "H 98%", "motion": "turns NH₂ groups"}, {"frequency_cm-1": 437, "symmetry": "B2g", "relative_intensity": null, "raman_active": true, "kinetic_energy": "H 94%", "motion": "turns NH₂ groups"}, {"frequency_cm-1": 441, "symmetry": "B3g", "relative_intensity": null, "raman_active": true, "kinetic_energy": "H 97%", "motion": "turns NH₃ groups"}, {"frequency_cm-1": 443, "symmetry": "Au", "relative_intensity": null, "raman_active": false, "kinetic_energy": "H 97%", "motion": "turns NH₃ groups"}, {"frequency_cm-1": 453, "symmetry": "B2u (∥ b)", "relative_intensity": 4, "raman_active": false, "kinetic_energy": "H 99%", "motion": "turns NH₂ groups"}, {"frequency_cm-1": 455, "symmetry": "Au", "relative_intensity": null, "raman_active": false, "kinetic_energy": "H 99%", "motion": "turns NH₂ groups"}, {"frequency_cm-1": 494, "symmetry": "B1g", "relative_intensity": null, "raman_active": true, "kinetic_energy": "H 96%", "motion": "turns NH₂ groups"}, {"frequency_cm-1": 503, "symmetry": "B2u (∥ b)", "relative_intensity": 0, "raman_active": false, "kinetic_energy": "H 97%", "motion": "turns NH₃ groups"}, {"frequency_cm-1": 504, "symmetry": "B3g", "relative_intensity": null, "raman_active": true, "kinetic_energy": "H 99%", "motion": "turns NH₂ groups"}, {"frequency_cm-1": 507, "symmetry": "B2g", "relative_intensity": null, "raman_active": true, "kinetic_energy": "H 94%", "motion": "turns NH₃ groups"}, {"frequency_cm-1": 508, "symmetry": "B1g", "relative_intensity": null, "raman_active": true, "kinetic_energy": "H 99%", "motion": "turns NH₃ groups"}, {"frequency_cm-1": 513, "symmetry": "B1u (∥ c)", "relative_intensity": 1, "raman_active": false, "kinetic_energy": "H 92%", "motion": "turns NH₃ groups"}, {"frequency_cm-1": 539, "symmetry": "Ag", "relative_intensity": null, "raman_active": true, "kinetic_energy": "H 95%", "motion": "turns NH₃ groups"}, {"frequency_cm-1": 542, "symmetry": "B3u (∥ a)", "relative_intensity": 8, "raman_active": false, "kinetic_energy": "H 95%", "motion": "turns NH₃ groups"}, {"frequency_cm-1": 725, "symmetry": "Au", "relative_intensity": null, "raman_active": false, "kinetic_energy": "H 97%", "motion": "turns NH₃ groups"}, {"frequency_cm-1": 738, "symmetry": "B2u (∥ b)", "relative_intensity": 12, "raman_active": false, "kinetic_energy": "H 98%", "motion": "turns NH₃ groups"}, {"frequency_cm-1": 739, "symmetry": "B3g", "relative_intensity": null, "raman_active": true, "kinetic_energy": "H 97%", "motion": "turns NH₃ groups"}, {"frequency_cm-1": 756, "symmetry": "B1g", "relative_intensity": null, "raman_active": true, "kinetic_energy": "H 97%", "motion": "turns NH₃ groups"}, {"frequency_cm-1": 1216, "symmetry": "B1u (∥ c)", "relative_intensity": 10, "raman_active": false, "kinetic_energy": "H 89%", "motion": "bends NH₃ groups"}, {"frequency_cm-1": 1217, "symmetry": "Ag", "relative_intensity": null, "raman_active": true, "kinetic_energy": "H 89%", "motion": "bends NH₃ groups"}, {"frequency_cm-1": 1222, "symmetry": "B2g", "relative_intensity": null, "raman_active": true, "kinetic_energy": "H 89%", "motion": "bends NH₃ groups"}, {"frequency_cm-1": 1222, "symmetry": "B3u (∥ a)", "relative_intensity": 2, "raman_active": false, "kinetic_energy": "H 89%", "motion": "bends NH₃ groups"}, {"frequency_cm-1": 1549, "symmetry": "Ag", "relative_intensity": null, "raman_active": true, "kinetic_energy": "H 92%", "motion": "bends NH₂ groups"}, {"frequency_cm-1": 1549, "symmetry": "B3u (∥ a)", "relative_intensity": 0, "raman_active": false, "kinetic_energy": "H 92%", "motion": "bends NH₂ groups"}, {"frequency_cm-1": 1556, "symmetry": "B1u (∥ c)", "relative_intensity": 1, "raman_active": false, "kinetic_energy": "H 93%", "motion": "bends NH₂ groups"}, {"frequency_cm-1": 1556, "symmetry": "B2g", "relative_intensity": null, "raman_active": true, "kinetic_energy": "H 93%", "motion": "bends NH₂ groups"}, {"frequency_cm-1": 1659, "symmetry": "B2u (∥ b)", "relative_intensity": 0, "raman_active": false, "kinetic_energy": "H 96%", "motion": "bends NH₃ groups"}, {"frequency_cm-1": 1659, "symmetry": "B1g", "relative_intensity": null, "raman_active": true, "kinetic_energy": "H 96%", "motion": "bends NH₃ groups"}, {"frequency_cm-1": 1697, "symmetry": "Au", "relative_intensity": null, "raman_active": false, "kinetic_energy": "H 96%", "motion": "bends NH₃ groups"}, {"frequency_cm-1": 1697, "symmetry": "B3g", "relative_intensity": null, "raman_active": true, "kinetic_energy": "H 96%", "motion": "bends NH₃ groups"}, {"frequency_cm-1": 1703, "symmetry": "B1u (∥ c)", "relative_intensity": 0, "raman_active": false, "kinetic_energy": "H 95%", "motion": "bends NH₃ groups"}, {"frequency_cm-1": 1705, "symmetry": "B2g", "relative_intensity": null, "raman_active": true, "kinetic_energy": "H 95%", "motion": "bends NH₃ groups"}, {"frequency_cm-1": 1723, "symmetry": "Ag", "relative_intensity": null, "raman_active": true, "kinetic_energy": "H 95%", "motion": "bends NH₃ groups"}, {"frequency_cm-1": 1727, "symmetry": "B3u (∥ a)", "relative_intensity": 0, "raman_active": false, "kinetic_energy": "H 95%", "motion": "bends NH₃ groups"}, {"frequency_cm-1": 3110, "symmetry": "Ag", "relative_intensity": null, "raman_active": true, "kinetic_energy": "H 96%", "motion": "stretches N–H"}, {"frequency_cm-1": 3116, "symmetry": "B3u (∥ a)", "relative_intensity": 12, "raman_active": false, "kinetic_energy": "H 97%", "motion": "stretches N–H"}, {"frequency_cm-1": 3118, "symmetry": "B1u (∥ c)", "relative_intensity": 18, "raman_active": false, "kinetic_energy": "H 96%", "motion": "stretches N–H"}, {"frequency_cm-1": 3119, "symmetry": "B2g", "relative_intensity": null, "raman_active": true, "kinetic_energy": "H 96%", "motion": "stretches N–H"}, {"frequency_cm-1": 3157, "symmetry": "B2u (∥ b)", "relative_intensity": 100, "raman_active": false, "kinetic_energy": "H 91%", "motion": "stretches N–H antisymmetrically"}, {"frequency_cm-1": 3157, "symmetry": "B1g", "relative_intensity": null, "raman_active": true, "kinetic_energy": "H 91%", "motion": "stretches N–H antisymmetrically"}, {"frequency_cm-1": 3158, "symmetry": "Au", "relative_intensity": null, "raman_active": false, "kinetic_energy": "H 91%", "motion": "stretches N–H antisymmetrically"}, {"frequency_cm-1": 3158, "symmetry": "B3g", "relative_intensity": null, "raman_active": true, "kinetic_energy": "H 91%", "motion": "stretches N–H antisymmetrically"}, {"frequency_cm-1": 3365, "symmetry": "B1u (∥ c)", "relative_intensity": 2, "raman_active": false, "kinetic_energy": "H 96%", "motion": "stretches N–H symmetrically"}, {"frequency_cm-1": 3365, "symmetry": "Ag", "relative_intensity": null, "raman_active": true, "kinetic_energy": "H 96%", "motion": "stretches N–H symmetrically"}, {"frequency_cm-1": 3365, "symmetry": "B2g", "relative_intensity": null, "raman_active": true, "kinetic_energy": "H 96%", "motion": "stretches N–H symmetrically"}, {"frequency_cm-1": 3366, "symmetry": "B3u (∥ a)", "relative_intensity": 4, "raman_active": false, "kinetic_energy": "H 96%", "motion": "stretches N–H symmetrically"}, {"frequency_cm-1": 3451, "symmetry": "B3u (∥ a)", "relative_intensity": 2, "raman_active": false, "kinetic_energy": "H 92%", "motion": "stretches N–H antisymmetrically"}, {"frequency_cm-1": 3451, "symmetry": "B1u (∥ c)", "relative_intensity": 1, "raman_active": false, "kinetic_energy": "H 92%", "motion": "stretches N–H antisymmetrically"}, {"frequency_cm-1": 3451, "symmetry": "Ag", "relative_intensity": null, "raman_active": true, "kinetic_energy": "H 92%", "motion": "stretches N–H antisymmetrically"}, {"frequency_cm-1": 3452, "symmetry": "B2g", "relative_intensity": null, "raman_active": true, "kinetic_energy": "H 92%", "motion": "stretches N–H antisymmetrically"}, {"frequency_cm-1": 3508, "symmetry": "Ag", "relative_intensity": null, "raman_active": true, "kinetic_energy": "H 93%", "motion": "stretches N–H antisymmetrically"}, {"frequency_cm-1": 3508, "symmetry": "B3u (∥ a)", "relative_intensity": 2, "raman_active": false, "kinetic_energy": "H 93%", "motion": "stretches N–H antisymmetrically"}, {"frequency_cm-1": 3509, "symmetry": "B1u (∥ c)", "relative_intensity": 0, "raman_active": false, "kinetic_energy": "H 93%", "motion": "stretches N–H"}, {"frequency_cm-1": 3510, "symmetry": "B2g", "relative_intensity": null, "raman_active": true, "kinetic_energy": "H 93%", "motion": "stretches N–H"}]}, "ground_state": {"method": "r²SCAN", "program": "dft", "energy_above_hull_meV_per_atom": 0, "magnetic_order": "none"}, "notes_on_the_results": {"notes": ["The Born charges, as means over directions and each element's atoms, are 1.28 for Cs, −1.21 for N and 0.23 for H. A line's dipole needn't follow from the mean Born charges, since their principal values run from −1.86 to −0.70 for N and from −0.37 to 0.94 for H.", "The remaining notes are on the crystal's structure and ground state.", "Learned potentials relaxed some other structures of this formula and put them higher, and DFT didn't calculate them, so one may still be lower."]}, "run_times": {"this_property": ["r²SCAN DFPT Γ-point phonons, permittivity and Born charges with their ground state (32 atoms, 36 k-points, further k-points of its own for the field's response): 45 s on 16 vCPUs (AMD EPYC)."]}}